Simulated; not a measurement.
{"title": "On fluorinated β-Ga₂O₃(010), with 11.6 F per nm², Ga(NMe₂)₃ hands one NMe₂ to one Ga atom, and leaves with one of the surface's halogen atoms", "sort": "barrier of a ligand exchange", "process": "A model of a step in thermal atomic layer etching. Materials and reagents are varied systematically, so this pair needn't be a known or workable etch.", "equation": "F* + Ga(NMe₂)₃ → NMe₂* + GaF(NMe₂)₂", "notation": "A star marks what is bound to the surface. Each gas is the one written molecule, though some would condense or form dimers, as those of Al and Ga do strongly. NMe₂ is dimethylamide.", "surface": "fluorinated β-Ga₂O₃(010), with 11.6 F per nm². The reacting atom is one of the top Ga atoms, chosen for its bonds to F. It starts with 3 F and 2 O as neighbours, of which no F is terminal. Only paths that hand the ligand to that atom were searched.", "series": [{"series": "On fluorides and fluorinated surfaces, Ga(NMe₂)₃ hands one NMe₂ to a metal atom, and leaves with one of the surface's halogen atoms", "what_changes": "the surface", "here": "fluorinated β-Ga₂O₃(010), with 11.6 F per nm²"}, {"series": "On fluorinated β-Ga₂O₃(010), with 11.6 F per nm², a reagent hands one NMe₂ to one Ga atom, and leaves with one of the surface's halogen atoms", "what_changes": "the reagent", "here": "Ga(NMe₂)₃"}, {"series": "On fluorinated β-Ga₂O₃(010), with 11.6 F per nm², M(NMe₂)₃ hands one NMe₂ to one Ga atom, and leaves with one of the surface's halogen atoms", "what_changes": "the central atom M", "here": "Ga"}, {"series": "On fluorinated β-Ga₂O₃(010), with 11.6 F per nm², GaL₃ hands one L to one Ga atom, and leaves with one of the surface's halogen atoms", "what_changes": "the ligand L", "here": "NMe₂"}], "method": {"slab": "The slab was cut from the bulk crystal, with 6 planes, of which the lowest 2 are held. Some of the top layer's O were each exchanged for two F, at places that were sought with the learned potential PET-MAD and ranked in r²SCAN+rVV10. Its back has the same ending, which is held too. For this record DFT relaxed all but the 48 held atoms of the slab's 136 (Ga₄₈O₅₆F₃₂), in a periodic cell of 11.59 by 12.21 Å at 104° (1.37 nm²) that is 27.5 Å high.", "dft": "Plane-wave PAW DFT, with a cutoff of 570 eV (around which the plane waves fade out), the Γ point alone, Gaussian smearing of 0.02 eV and a dipole correction. Each gas is one molecule in a box, at the same cutoff. Structures were converged on r²SCAN+rVV10's own forces, to 0.03 eV/Å unless a doubt says otherwise, by our optimiser, in which a learned potential only chooses the next point. Each energy is then a single point with a search for lower electronic states, magnetic ones included. The values in HSE06-D3(BJ), rev-vdW-DF2 and RPBE are such single points on r²SCAN+rVV10's structures, and not those methods' own minima or saddles. RPBE has no dispersion term, so can put a state that dispersion binds, as it does a large adsorbed molecule, far too high. The values on a finer k-mesh are single points on the same structures.", "search": "Paths were searched with the potential PET-MAD (PET-MAD-S 1.6, learned from r²SCAN without spin), with D3(BJ) added. From 48 choices of reacting atoms it relaxed 281 poses with the bonds half made, tried to climb from 56 of them to saddles, and drove the bonds from 20 other starts, and found 39 paths, repeats included. The choices were of these sorts: Ga goes to a terminal F that isn't bonded to that Ga atom; Ga goes to a bridging F of the same Ga atom; Ga goes to a bridging F that isn't bonded to that Ga atom. 5 of the lowest paths were then tried in DFT. The record gives one that runs downhill from the gas if there is one, and otherwise the lowest, preferring those without side reactions. Each saddle has a negative curvature in DFT, and was followed down on both sides. A lower path, or another reaction altogether, may exist. Any barrier between the gas and the path's start wasn't searched for in DFT. Where a path's products lie above its saddle, it was ranked mostly by their energy in the potential. The potential also searched for deeper bound states, from about 30 starts in which the ligand had already passed. DFT relaxed the deeper bound state itself from a given start, which was adapted from a like gas's structure on this face.", "zero_point_terms": "They are harmonic, from the vibrations of 17 atoms at and around the reacting bonds, with all the others held. None is given for a value whose free molecule isn't wholly among those atoms.", "warnings": "The optimiser's points go through the program's interface for dynamics, which can warn of a trajectory's energy whenever the search jumps to an unrelated structure. A real change of electronic state at a given structure shows against its single point, and is then listed as a doubt."}, "known_errors": ["This sort missed our check against the temperatures at which chlorosilanes begin to exchange Cl for F on fluoride powders, which tests only an order. Over 14 cases, the path's highest point over the free reagent in r²SCAN+rVV10 put 16 of 22 like pairs (73%) in the measured order, where the mark was 75% and chance gives 50%. No other reagent or sort of surface was tested. Si(CH₃)₄, which doesn't react, lay above SiCl₄ on 5 of the 5 fluorides that have both values, where the mark was 5 of 6. No single step's measured barrier was found.", "A search with twice the effort and another seed led DFT to a highest saddle or a product over 0.1 eV lower in 8 of 28 repeated cases (by up to 1.19 eV), and to another sort of outcome in 3. On bare oxides alone, it found a lower one in 4 of 7. A finer k-mesh changed 14 cases' energies by 0.003 eV on average (0.4% of their mean size), and by at most 0.01.", "Molecules and crystals passed our check of the changes between like cases, against measured or tabulated enthalpies, which include the vibrations that these energies lack. r²SCAN+rVV10's mean errors, with their shares of the enthalpies' mean size, were 0.17 eV (5%) for 19 sublimations of halides, 0.10 eV (9%) for 13 gaseous dimers and adducts, 0.31 eV (33%) for 9 gas reactions that each exchange two to four F for Cl (half of it from InF₃ alone) and 0.33 eV (35%) for 4 reactions that form gaseous acetylacetonates. In the first two groups its values mostly lie above the enthalpies. On r²SCAN+rVV10's structures the four shares were 4, 8, 50 and 52% in HSE06-D3(BJ); 11, 10, 39 and 46% in rev-vdW-DF2; 43, 42, 41 and 53% in RPBE; 4, 5, 35 and 24% in ωB97M-V.", "Energies are electronic ones, extrapolated to no smearing, with no zero-point, thermal or entropy terms and no spin–orbit coupling. They hold for this slab and coverage, and the slab's size wasn't varied for this case."], "doubts": ["Some of these results are doubtful; see the notes after them."], "reacting_bonds": {"site_and_mechanism": "Ga goes to a bridging F of the same Ga atom", "bonds_to_form": ["N138–Ga125", "Ga137–F131"], "bonds_to_break": ["Ga137–N138"], "bonds_free_to_break_or_stay": ["F131–Ga125", "F131–Ga127"]}, "outcome": "One saddle was found on the path. This path's largest rise is from the adsorbed complex to the products apart. Off this path, a larger rise is the leaving molecule's desorption (with any later settling of the surface), after the exchange, from the most strongly bound state that was found.", "values": [{"quantity": "barrier", "definition": "The energy of the saddle less that of the adsorbed complex. The path itself starts 1.05 eV above the latter, and no barrier between those two was calculated.", "eV": {"r²SCAN+rVV10": 1.48, "HSE06-D3(BJ)": 1.53, "rev-vdW-DF2": 1.43, "RPBE": 1.43, "r²SCAN+rVV10 on a finer k-mesh": 1.48}, "agreement": "The slab's 3 methods with dispersion span 0.10 eV, or 7% of r²SCAN+rVV10's value.", "zero_point_term_to_add_eV": {"r²SCAN+rVV10": -0.01}}, {"quantity": "saddle's energy from the gas", "definition": "The energy of the saddle less that of the reactants apart. It's negative where the saddle lies below the gas's level.", "eV": {"r²SCAN+rVV10": -2.45, "HSE06-D3(BJ)": -2.17, "rev-vdW-DF2": -1.93, "RPBE": 0.25, "r²SCAN+rVV10 on a finer k-mesh": -2.44}, "agreement": "The slab's 3 methods with dispersion agree on the sign, and span 0.52 eV, or 21% of r²SCAN+rVV10's value. RPBE, without dispersion, has the opposite sign to r²SCAN+rVV10."}, {"quantity": "reverse barrier", "definition": "The energy of the saddle less that of the path's end.", "eV": {"r²SCAN+rVV10": 1.37, "HSE06-D3(BJ)": 1.41, "rev-vdW-DF2": 1.33, "RPBE": 1.32, "r²SCAN+rVV10 on a finer k-mesh": 1.37}, "agreement": "The slab's 3 methods with dispersion span 0.08 eV, or 6% of r²SCAN+rVV10's value.", "zero_point_term_to_add_eV": {"r²SCAN+rVV10": -0.01}}, {"quantity": "largest rise", "definition": "Each method's own largest rise from one state to a later one, between the reactants and the products, among the path's states that it calculated. In r²SCAN+rVV10 it's from the adsorbed complex to the products apart.", "eV": {"r²SCAN+rVV10": 2.71, "HSE06-D3(BJ)": 2.45, "rev-vdW-DF2": 2.11, "RPBE": 1.43, "r²SCAN+rVV10 on a finer k-mesh": 2.71}, "agreement": "The slab's 3 methods with dispersion span 0.60 eV, or 22% of r²SCAN+rVV10's value."}, {"quantity": "adsorption energy", "definition": "The energy of the adsorbed complex less that of the reactants apart. It's negative where the gas binds. That state is a chemically bound adduct, with Ga137–F134 formed. Only places near the reacting sites were searched.", "eV": {"r²SCAN+rVV10": -3.93, "HSE06-D3(BJ)": -3.7, "rev-vdW-DF2": -3.37, "RPBE": -1.18, "r²SCAN+rVV10 on a finer k-mesh": -3.92}, "agreement": "The slab's 3 methods with dispersion agree on the sign, and span 0.56 eV, or 14% of r²SCAN+rVV10's value. RPBE, without dispersion, has the same sign as r²SCAN+rVV10."}, {"quantity": "reaction energy", "definition": "The energy of the products apart less that of the reactants apart. It's negative where the step releases energy. The surface after was relaxed from this path's end, and may not be in its lowest form.", "eV": {"r²SCAN+rVV10": -1.21, "HSE06-D3(BJ)": -1.25, "rev-vdW-DF2": -1.26, "RPBE": -0.89, "r²SCAN+rVV10 on a finer k-mesh": -1.21}, "agreement": "The slab's 3 methods with dispersion agree on the sign, and span 0.05 eV, or 4% of r²SCAN+rVV10's value. RPBE, without dispersion, has the same sign as r²SCAN+rVV10."}, {"quantity": "reaction energy before anything leaves", "definition": "The energy of the path's end less that of the reactants apart.", "eV": {"r²SCAN+rVV10": -3.82, "HSE06-D3(BJ)": -3.58, "rev-vdW-DF2": -3.27, "RPBE": -1.06, "r²SCAN+rVV10 on a finer k-mesh": -3.81}, "agreement": "The slab's 3 methods with dispersion agree on the sign, and span 0.55 eV, or 14% of r²SCAN+rVV10's value. RPBE, without dispersion, has the same sign as r²SCAN+rVV10."}, {"quantity": "desorption energy of what leaves", "definition": "The energy of the products apart less that of the path's end. It includes the surface's relaxation afterwards, and no barrier to it was searched for.", "eV": {"r²SCAN+rVV10": 2.61, "HSE06-D3(BJ)": 2.33, "rev-vdW-DF2": 2.01, "RPBE": 0.17, "r²SCAN+rVV10 on a finer k-mesh": 2.6}, "agreement": "The slab's 3 methods with dispersion agree on the sign, and span 0.60 eV, or 23% of r²SCAN+rVV10's value. RPBE, without dispersion, has the same sign as r²SCAN+rVV10."}, {"quantity": "energy of the deepest bound state that was found", "definition": "From the reactants apart. DFT relaxed it from a given start. The way into it wasn't calculated. In it the exchange is done, and the molecule that is to leave is still adsorbed. It has the bonds Ga119–N147 2.06, Ga125–N138 1.97, Ga127–N138 2.11, Ga128–N156 2.09, F131–Ga137 1.75, F135–Ga137 1.87, Ga137–N147 1.91 and Ga137–N156 1.91 Å.", "eV": {"r²SCAN+rVV10": -4.3, "HSE06-D3(BJ)": -4.07, "rev-vdW-DF2": -3.73, "RPBE": -1.21, "r²SCAN+rVV10 on a finer k-mesh": -4.29}, "agreement": "The slab's 3 methods with dispersion agree on the sign, and span 0.57 eV, or 13% of r²SCAN+rVV10's value. RPBE, without dispersion, has the same sign as r²SCAN+rVV10."}, {"quantity": "rise from that state", "definition": "The energy of the leaving gas and the surface after the step, less that state's. It is the leaving molecule's desorption (with any later settling of the surface), after the exchange, from the most strongly bound state that was found. It matters only if the molecule reaches that state. The other values count from the path's own states.", "eV": {"HSE06-D3(BJ)": 2.81, "rev-vdW-DF2": 2.47, "RPBE": 0.32, "r²SCAN+rVV10 on a finer k-mesh": 3.08}}], "notes": ["The bond Ga137–F131 is already made at the path's start, so the reagent is chemically bound there, and any barrier to that bond's forming is unknown.", "No rate is given, since the barrier or the vibrations that were calculated don't support one."], "states": {"about": "All of these are r²SCAN+rVV10's, unless a key names another method. An atom's number is its place in the cell, and a bonded neighbour is any atom within about 1.3 times the sum of the covalent radii, which at a saddle can be a mere contact. Energies count from the surface before the step, with any arriving gas far away. An imaginary wavenumber is from DFT's curvature along a direction that the optimiser's model gave, so its size is a lower limit. A slab's gap and edges are those of the whole thin slab at its k-points, surface states and underside included, so they aren't the material's own. Where a molecule has no bound empty level, its LUMO is a state of its box. The dipole is the whole cell's, and is positive where its positive end is on top.", "in_order": [{"state": "the surface before the step", "is": "a minimum", "lengths_Å": {"F131–Ga125": 1.94, "F131–Ga127": 1.94}, "bonded_neighbours_Å": {"Ga125": "O102 1.85, O116 1.87, F109 1.93, F131 1.94, F129 1.98", "Ga127": "O103 1.85, O114 1.87, F111 1.93, F131 1.94, F130 1.98", "F131": "Ga125 1.94, Ga127 1.94"}, "bader_charges_e": {"Ga125": 2.11, "Ga127": 2.11, "F131": -0.74}, "gap_eV": {"r²SCAN+rVV10": 3.34, "HSE06-D3(BJ)": 4.58}, "band_edges_from_the_vacuum_eV": {"r²SCAN+rVV10": {"highest_filled": -8.92, "lowest_empty": -5.59}, "HSE06-D3(BJ)": {"highest_filled": -9.83, "lowest_empty": -5.24}}, "dipole_e_Å": 0.0}, {"state": "the arriving gas", "is": "a molecule of GaC₆H₁₈N₃", "lengths_Å": {"Ga137–N138": 1.81}, "bonded_neighbours_Å": {"Ga137": "N138 1.81, N147 1.81, N156 1.81", "N138": "C140 1.44, C139 1.44, Ga137 1.81"}, "bader_charges_e": {"Ga137": 1.65, "N138": -1.27}, "homo_lumo_gap_eV": {"r²SCAN+rVV10": 4.29, "HSE06-D3(BJ)": 4.8}}, {"state": "the adsorbed complex", "is": "a minimum off the path, the lowest that was found with the gas whole, which may lie at another site", "energy_eV": -3.93, "lengths_Å": {"Ga137–N138": 1.95, "Ga137–F134": 1.88, "N156–Ga125": 2.05}, "bonded_neighbours_Å": {"Ga125": "O116 1.89, O102 1.96, F109 1.96, F131 2.06, F129 2.24, N156 2.05", "F134": "Ga137 1.88, Ga118 2.01", "Ga137": "N147 1.83, N138 1.95, N156 1.97, F134 1.88", "N138": "C140 1.48, C139 1.49, Ga137 1.95, Ga118 2.05", "N156": "C157 1.49, C158 1.50, Ga137 1.97, Ga125 2.05"}, "bader_charges_e": {"Ga125": 2.03, "F134": -0.77, "Ga137": 1.76, "N138": -1.24, "N156": -1.2, "sum over the atoms from the gas": 0.42}, "gap_eV": {"r²SCAN+rVV10": 1.09, "HSE06-D3(BJ)": 2.13}, "dipole_e_Å": 1.17, "other_bonds_since_the_reactants": "Ga118–N138, Ga125–N156 and F134–Ga137 formed"}, {"state": "the path's start", "is": "a minimum", "energy_eV": -2.88, "lengths_Å": {"N138–Ga125": 1.98, "Ga137–F131": 1.9, "Ga137–N138": 2.1, "F131–Ga125": 4.06, "F131–Ga127": 1.89}, "other_bonds_since_the_reactants": "Ga120–N156 formed"}, {"state": "the saddle", "is": "a saddle", "energy_eV": -2.45, "lengths_Å": {"N138–Ga125": 1.92, "Ga137–F131": 1.86, "Ga137–N138": 2.82, "F131–Ga125": 4.1, "F131–Ga127": 1.87}, "angles_deg": {"Ga137–N138–Ga125": 122, "F131–Ga125–N138": 40, "N138–Ga137–F131": 74, "Ga125–F131–Ga137": 79, "Ga127–F131–Ga137": 113}, "imaginary_wavenumber_per_cm": 89, "bonded_neighbours_Å": {"Ga125": "O102 1.89, O116 1.93, N138 1.92, F109 1.94, F129 2.22", "Ga127": "F111 1.84, F131 1.87, F130 2.00, O103 1.86, O114 1.89", "F131": "Ga137 1.86, Ga127 1.87", "Ga137": "N147 1.81, N156 1.94, F131 1.86", "N138": "C140 1.48, C139 1.48, Ga125 1.92"}, "bader_charges_e": {"Ga125": 1.93, "Ga127": 2.09, "F131": -0.73, "Ga137": 1.77, "N138": -1.18}, "gap_eV": {"r²SCAN+rVV10": 1.28, "HSE06-D3(BJ)": 2.25}, "dipole_e_Å": 1.0, "other_bonds_since_the_reactants": "Ga120–N156 formed"}, {"state": "the path's end", "is": "a minimum", "energy_eV": -3.82, "lengths_Å": {"N138–Ga125": 1.97, "Ga137–F131": 1.88, "Ga137–N138": 4.05, "F131–Ga125": 4.46, "F131–Ga127": 1.95}, "bonded_neighbours_Å": {"Ga125": "O102 1.85, O116 1.88, F109 1.92, F129 2.20, N138 1.97", "Ga127": "O114 1.92, O103 1.93, F131 1.95, F111 2.00, F130 2.14, N138 2.12", "F131": "Ga137 1.88, Ga127 1.95", "Ga137": "N147 1.80, N156 1.94, F136 1.87, F131 1.88", "N138": "C140 1.48, C139 1.49, Ga125 1.97, Ga127 2.12"}, "bader_charges_e": {"Ga125": 1.97, "Ga127": 2.04, "F131": -0.76, "Ga137": 1.84, "N138": -1.2}, "gap_eV": {"r²SCAN+rVV10": 1.54, "HSE06-D3(BJ)": 2.55}, "dipole_e_Å": 1.28, "other_bonds_since_the_reactants": "Ga120–N156, Ga127–N138 and F136–Ga137 formed"}, {"state": "the surface after the step", "is": "a minimum", "lengths_Å": {"N138–Ga125": 2.03}, "bonded_neighbours_Å": {"Ga125": "O102 1.86, O116 1.89, F109 1.94, F129 2.12, N138 2.03", "Ga127": "O103 1.86, O114 1.89, F111 1.94, F130 2.11, N138 2.03", "N138": "C139 1.49, C140 1.49, Ga125 2.03, Ga127 2.03"}, "bader_charges_e": {"Ga125": 1.98, "Ga127": 1.98, "N138": -1.2}, "gap_eV": {"r²SCAN+rVV10": 3.25, "HSE06-D3(BJ)": 4.32}, "band_edges_from_the_vacuum_eV": {"r²SCAN+rVV10": {"highest_filled": -8.13, "lowest_empty": -4.89}, "HSE06-D3(BJ)": {"highest_filled": -8.87, "lowest_empty": -4.54}}, "dipole_e_Å": 0.5, "other_bonds_since_the_reactants": "Ga127–N138 formed"}, {"state": "the leaving gas", "is": "a molecule of GaC₄H₁₂N₂F", "lengths_Å": {"Ga137–F131": 1.76}, "bonded_neighbours_Å": {"F131": "Ga137 1.76", "Ga137": "F131 1.76, N156 1.79, N147 1.79"}, "bader_charges_e": {"F131": -0.75, "Ga137": 1.75}, "homo_lumo_gap_eV": {"r²SCAN+rVV10": 4.14, "HSE06-D3(BJ)": 4.94}}]}, "structures": {"about": "Positions in Å of the reacting groups and the atoms that hold them, with the vacuum along +z. The minima and saddles are r²SCAN+rVV10's. The slab is periodic in its plane, so two bonded atoms may be printed a cell apart.", "the path's start": "O102 4.36 0.02 13.67; O103 1.38 -0.05 13.66; F109 5.69 2.10 14.89; F111 -0.11 -2.20 14.75; O114 2.93 -1.94 14.93; O116 2.83 2.01 14.86; Ga120 2.73 -3.89 15.11; Ga125 4.29 0.89 15.32; Ga127 1.26 -1.09 15.21; F129 6.13 -0.11 16.09; F130 -0.15 0.03 16.03; F131 1.50 -1.52 17.03; F136 1.11 -4.07 15.90; Ga137 3.33 -1.75 17.49; N138 3.77 0.27 17.12; C139 2.53 1.01 17.54; C140 4.78 0.71 18.15; H141 2.20 0.62 18.50; H142 1.73 0.92 16.81; H143 2.77 2.07 17.63; H144 4.32 0.62 19.13; H145 5.06 1.75 17.97; H146 5.67 0.09 18.12; N147 3.32 -1.69 19.35; C148 4.50 -2.02 20.12; C149 2.11 -1.94 20.09; H150 5.42 -1.83 19.55; H151 4.53 -3.07 20.44; H152 4.56 -1.41 21.03; H153 2.07 -1.31 20.99; H154 2.02 -2.99 20.43; H155 1.23 -1.71 19.49; N156 3.65 -3.65 16.92; C157 2.93 -4.48 17.93; C158 5.09 -4.01 17.03; H159 3.43 -4.39 18.90; H160 2.94 -5.52 17.61; H161 1.89 -4.16 18.02; H162 5.67 -3.50 16.27; H163 5.22 -5.09 16.90; H164 5.48 -3.74 18.01", "the saddle": "O102 4.36 0.02 13.71; O103 1.42 -0.06 13.66; F109 5.69 2.11 14.87; F111 -0.07 -2.23 14.74; O114 2.95 -2.01 14.98; O116 2.84 2.02 14.85; Ga120 2.82 -3.97 15.06; Ga125 4.29 0.88 15.40; Ga127 1.31 -1.09 15.20; F129 6.18 -0.08 16.10; F130 -0.12 0.07 15.98; F131 1.36 -1.46 17.04; F136 1.38 -3.89 16.21; Ga137 2.87 -2.41 17.55; N138 3.70 0.25 17.12; C139 2.56 1.07 17.59; C140 4.68 0.25 18.23; H141 2.13 0.60 18.47; H142 1.78 1.16 16.84; H143 2.87 2.09 17.85; H144 4.13 0.03 19.15; H145 5.17 1.23 18.36; H146 5.45 -0.50 18.09; N147 2.74 -2.29 19.35; C148 3.81 -2.68 20.25; C149 1.68 -1.58 20.04; H150 4.62 -3.17 19.72; H151 3.43 -3.36 21.02; H152 4.24 -1.81 20.77; H153 2.05 -0.66 20.52; H154 1.25 -2.21 20.82; H155 0.88 -1.31 19.35; N156 3.85 -3.93 16.85; C157 3.52 -5.17 17.62; C158 5.31 -3.70 16.99; H159 3.73 -5.03 18.68; H160 4.15 -5.98 17.24; H161 2.47 -5.44 17.48; H162 5.57 -2.70 16.66; H163 5.87 -4.44 16.42; H164 5.61 -3.82 18.03", "the path's end": "O102 4.35 -0.02 13.65; O103 1.49 -0.02 13.73; F109 5.66 2.10 14.87; F111 0.09 -2.03 14.78; O114 2.99 -2.14 14.96; O116 2.88 2.14 14.74; Ga120 2.79 -4.02 14.98; Ga125 4.21 0.91 15.25; Ga127 1.60 -0.90 15.44; F129 5.97 -0.07 16.12; F130 -0.14 0.14 16.14; F131 1.25 -1.85 17.11; F136 1.09 -4.20 16.08; Ga137 1.87 -3.54 17.65; N138 2.97 0.22 16.61; C139 2.26 1.29 17.37; C140 3.65 -0.61 17.63; H141 1.60 0.82 18.09; H142 1.67 1.91 16.70; H143 2.98 1.93 17.89; H144 2.94 -0.93 18.39; H145 4.44 -0.04 18.11; H146 4.11 -1.47 17.15; N147 1.19 -3.78 19.29; C148 1.96 -4.17 20.45; C149 -0.07 -3.13 19.63; H150 2.91 -4.63 20.16; H151 1.41 -4.89 21.06; H152 2.19 -3.30 21.10; H153 0.09 -2.21 20.21; H154 -0.68 -3.81 20.24; H155 -0.63 -2.88 18.73; N156 3.49 -4.32 16.90; C157 3.40 -5.72 17.41; C158 4.85 -3.83 17.20; H159 3.61 -5.73 18.48; H160 4.16 -6.33 16.92; H161 2.42 -6.16 17.22; H162 5.08 -2.93 16.64; H163 5.58 -4.59 16.91; H164 4.97 -3.64 18.27", "the deeper bound state": "O102 4.37 -0.03 13.58; O103 1.51 -0.01 13.65; F109 5.63 2.10 14.78; F111 0.16 -2.16 14.80; O114 2.95 -2.11 14.78; O116 2.86 2.05 14.84; Ga119 -2.89 4.07 14.96; Ga125 4.26 0.82 15.21; Ga127 1.65 -0.86 15.31; Ga128 -1.55 1.06 15.50; F129 5.99 0.00 16.08; F130 0.16 -0.11 16.17; F131 -1.73 4.21 19.18; F135 -1.23 4.26 16.12; Ga137 -2.11 3.56 17.61; N138 3.18 -0.12 16.56; C139 2.91 0.91 17.60; C140 3.80 -1.26 17.29; H141 2.30 0.48 18.40; H142 2.43 1.78 17.17; H143 3.86 1.23 18.05; H144 3.04 -1.78 17.87; H145 4.56 -0.87 17.98; H146 4.27 -1.96 16.62; N147 -3.72 4.24 16.84; C148 -3.90 5.61 17.41; C149 -4.92 3.42 17.17; H150 -4.79 6.07 16.98; H151 -3.02 6.22 17.22; H152 -4.04 5.53 18.49; H153 -5.81 3.86 16.71; H154 -5.07 3.41 18.25; H155 -4.78 2.41 16.81; N156 -1.42 1.78 17.46; C157 -2.07 0.92 18.49; C158 -0.02 2.00 17.91; H159 -1.90 1.37 19.48; H160 -1.64 -0.08 18.47; H161 -3.14 0.85 18.31; H162 0.00 2.57 18.84; H163 0.53 2.54 17.14; H164 0.44 1.03 18.07"}, "notes_on_the_results": {"doubts": ["The path's start lies 1.05 eV above the adsorbed complex. No path up to it was converged, so a higher saddle may lie there."]}, "run_times": ["search for a molecule's low forms with the learned potential OrbMol-v2, 2 runs (20 to 28 atoms): 96 to 105 s each on 8 vCPUs (AMD EPYC, Intel Xeon).", "search for the step's paths with the learned potential PET-MAD and D3(BJ) (164 atoms): 12,605 s on 16 vCPUs (AMD EPYC).", "r²SCAN+rVV10 relaxation, with the learned potential PET-MAD choosing the steps, 7 runs (136 to 164 atoms): 41 to 583 s each on 16 vCPUs (AMD EPYC, AMD EPYC 9755, Intel Xeon).", "r²SCAN+rVV10 single point, with a search for lower electronic states, 14 runs (136 to 164 atoms): 73 to 566 s each on 16 vCPUs (AMD EPYC, AMD EPYC 9755, Intel Xeon, Intel Xeon 6975P-C).", "r²SCAN+rVV10 relaxation of a molecule in the DFT code, with the learned potential PET-MAD choosing the steps (28 atoms): 31 s on 16 vCPUs (AMD EPYC).", "r²SCAN+rVV10 single point of a molecule in the DFT code, with a search for lower electronic states, 6 runs (20 to 28 atoms): 36 to 57 s each on 16 vCPUs (AMD EPYC, AMD EPYC 9R45, Intel Xeon).", "r²SCAN+rVV10 search for saddles and their ends in the DFT code, with the learned potential PET-MAD choosing the steps (164 atoms): 3,544 s on 16 vCPUs (Intel Xeon).", "r²SCAN+rVV10 relaxation of a molecule in the DFT code, with the learned potential PET-MAD choosing the steps, 2 runs (20 atoms): 36 to 182 s each on 8 vCPUs (AMD EPYC, Intel Xeon).", "r²SCAN+rVV10 single point of a molecule in the DFT code, with a search for lower electronic states, 3 runs (20 atoms): 37 to 168 s each on 8 vCPUs (AMD EPYC, Intel Xeon).", "rev-vdW-DF2 single point of a molecule in the DFT code, with a search for lower electronic states, 3 runs (20 to 28 atoms): 24 to 44 s each on 16 vCPUs (AMD EPYC, Intel Xeon).", "RPBE single point of a molecule in the DFT code, with a search for lower electronic states, 3 runs (20 to 28 atoms): 15 to 16 s each on 16 vCPUs (AMD EPYC).", "HSE06-D3(BJ) single point of a molecule in the DFT code, with a search for lower electronic states, 3 runs (20 to 28 atoms): 10 to 15 s each on one H200.", "rev-vdW-DF2 single point of a molecule in the DFT code, with a search for lower electronic states (20 atoms): 100 s on 8 vCPUs (Intel Xeon).", "RPBE single point of a molecule in the DFT code, with a search for lower electronic states (20 atoms): 50 s on 8 vCPUs (Intel Xeon).", "HSE06-D3(BJ) single point of a molecule in the DFT code, with a search for lower electronic states (20 atoms): 15 s on one H100.", "rev-vdW-DF2 single point, with a search for lower electronic states, 4 runs (136 to 164 atoms): 44 to 153 s each on 16 vCPUs (AMD EPYC, AMD EPYC 9755).", "RPBE single point, with a search for lower electronic states, 4 runs (136 to 164 atoms): 32 to 135 s each on 16 vCPUs (AMD EPYC, AMD EPYC 9755, Intel Xeon).", "HSE06-D3(BJ) single point, with a search for lower electronic states, 2 runs (136 atoms): 14 to 18 s each on one H200.", "rev-vdW-DF2 single points on 4 structures in the DFT code, with a search for lower electronic states (164 atoms): 453 s on 16 vCPUs (Intel Xeon).", "RPBE single points on 4 structures in the DFT code, with a search for lower electronic states (164 atoms): 455 s on 16 vCPUs (Intel Xeon).", "HSE06-D3(BJ) single points on 4 structures in the DFT code, with a search for lower electronic states (164 atoms): 72 s on one H100.", "r²SCAN+rVV10 single points on 4 structures in the DFT code, with a search for lower electronic states (164 atoms): 2,007 s on 16 vCPUs (Intel Xeon).", "r²SCAN+rVV10 force constants by finite differences in the DFT code, 6 runs (28 to 164 atoms): 329 to 3,780 s each on 16 vCPUs (AMD EPYC, Intel Xeon).", "r²SCAN+rVV10 force constants by finite differences in the DFT code (20 atoms): 550 s on 8 vCPUs (Intel Xeon).", "search for bound states with the learned potential PET-MAD and D3(BJ) (164 atoms): 501 s on 16 vCPUs (AMD EPYC).", "HSE06-D3(BJ) single point, with a search for lower electronic states (164 atoms): 20 s on one H100.", "ωB97M-V single point, with a search for lower electronic states (164 atoms): 38 s on one H100.", "ωB97M-V single point, with a search for lower electronic states (136 atoms): 46 s on one H200.", "search for low forms with the learned potential PET-MAD and D3(BJ) (144 atoms): 1,734 s on 16 vCPUs (AMD EPYC).", "HSE06-D3(BJ) single point, with a search for lower electronic states (144 atoms): 374 s on 16 vCPUs (AMD EPYC).", "ωB97M-V single point, with a search for lower electronic states (144 atoms): 2,842 s on 16 vCPUs (Intel Xeon).", "r²SCAN+rVV10 relaxation of a molecule in the DFT code, with the learned potential OrbMol-v2 choosing the steps, 2 runs (20 to 28 atoms): 26 to 39 s each on 16 vCPUs (AMD EPYC).", "ωB97M-V single point of a molecule in the DFT code, with a search for lower electronic states, 2 runs (20 to 28 atoms): 17 to 29 s each on one H200."]}